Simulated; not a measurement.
{"formula": "KIn(BF4)2", "space_group": "P-3", "property": "effective masses", "method": {"name": "r²SCAN without spin–orbit coupling or phonons, as the bare bands' conductivity masses, averaged over each edge's carriers at 300 K", "program": "The DFT code and BoltzTraP2 26.3.1", "known_error": "We have no test on bands as narrow as its holes', whose masses depend strongly on the functional, and whose real carriers often hop as small polarons, while in our tests the electrons' masses of 12 semiconductors were 8% off HSE06's."}, "notes": ["A carrier's mass is the harmonic mean over directions.", "The distance to the next band is the least at one k-point, among the states within 0.1 eV of the edge.", "Spin–orbit coupling on its heavy atoms can change the masses markedly.", "Values are capped at 50 mₑ. A heavier mass is only rough, and the interpolation's noise can make it far too light.", "Coordinates of k are in the reciprocal axes of the conventional cell.", "The remaining notes are on the crystal's structure and ground state.", "The gap of a halide in r²SCAN is typically 25 to 35% too narrow, by our tests."], "values": {"electron_mass_mₑ": 0.9, "electron_masses_by_direction_mₑ": {"in the ab plane": 0.97, "along c": 0.78}, "electron_density_of_states_mass_mₑ": 0.9, "effective_density_of_conduction_states_at_300_K_per_cm3": 2.1e+19, "conduction_bottom_at": "A", "distance_to_the_next_conduction_band_eV": 1.01, "hole_mass_mₑ": 6.2, "hole_masses_by_direction_mₑ": {"in the ab plane": 4.1, "along c": "over 50"}, "hole_density_of_states_mass_mₑ": 12, "effective_density_of_valence_states_at_300_K_per_cm3": 1.1e+21, "valence_top_at": "near k = (0.67, −0.33, 0.18)", "distance_to_the_next_valence_band_eV": 2.42}, "structure": {"cell": {"a": 5.272, "c": 8.513}, "sites": [["K", "1a", 0, 0, 0], ["In", "1b", 0, 0, 0.5], ["B", "2d", "1/3", "2/3", 0.2753], ["F", "2d", "1/3", "2/3", 0.4398], ["F", "6g", 0.114, 0.3932, 0.2202]], "relaxed_in": "r²SCAN", "starting_structure": "a calculated one from the Alexandria database"}, "ground_state": {"method": "r²SCAN", "program": "dft", "energy_above_hull_meV_per_atom": 30, "magnetic_order": "none"}, "notes_on_the_results": {"notes": ["Holes, whose edge lies at a point near k = (0.67, −0.33, 0.18): 4.12 mₑ in the ab plane and 1500 along c, with a harmonic mean of 6.17. Their density-of-states mass, with all bands and valleys, is 12.3 mₑ. At the edge's own wavevector, the next band lies 2.58 eV lower. Among the states within 0.1 eV of the edge, that vertical distance falls to about 2.42 eV."]}, "run_times": {"this_property": ["r²SCAN single point with band energies, 3 runs (12 atoms, 48 k-points): from 8 s (bands at 1 k-point) to 25 s (bands at 76 k-points) on 4 vCPUs (Intel Xeon), summing to 49 s.", "r²SCAN single point with band energies, 3 runs (12 atoms, 48 k-points): from 9 s (bands at 320 k-points) to 19 s (bands at 295 k-points) on 16 vCPUs, summing to 40 s.", "BoltzTraP2, band interpolation and Boltzmann transport (12 atoms, 2 bands, 383 irreducible k-points): 5 s on 4 vCPUs (AMD EPYC).", "Together these used 14 vCPU-minutes."]}}